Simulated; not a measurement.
{"formula": "Mg2CuAg5", "space_group": "Pbam", "property": "optical response and colour of a metal", "method": {"name": "r²SCAN", "program": "dft", "known_error": "In our tests on 21 metals, its reflectance near 633 nm missed the measured one by 4 percentage points in the median, but by 19 to 28 in copper, TiN and AuAl₂, and in an earlier test by 38 in VN."}, "notes": ["The spectrum is that of independent particles, without local fields or spin–orbit coupling. The free electrons' damping isn't calculated, but taken as 0.1 eV. The transitions between bands are smeared by 0.1 eV, and their lifetimes, which would smooth peaks and dips, are left out.", "A reflectance is a flat surface's at normal incidence, and the colour is that of its mirror reflection in daylight. They and ε are means over polarisations. The film is free-standing and has that mean ε, and the sunlight is AM1.5G. The sphere is far smaller than the wavelength, and a value for a range is a mean over photon energy. The dip is the lowest clear local minimum from 390 to 750 nm, and its place is only rough.", "r²SCAN puts the filled d bands of Ag too high, so any transitions from them begin too low, in a true metal by some tenths of an eV.", "The lowest plasmon is taken as the first energy at which ε₁ rises through zero with an ε₂ under 2, or under 5 if that zero is sharp. The strongest peak of energy loss can lie far higher."], "structure": {"cell": {"a": 5.736, "b": 11.454, "c": 4.071}, "sites": [["Mg", "4g", 0.2443, 0.3755, 0], ["Cu", "2b", 0, 0, 0.5], ["Ag", "2d", 0, 0.5, 0.5], ["Ag", "4g", 0.2353, 0.119, 0], ["Ag", "4h", 0.0111, 0.7546, 0.5]], "relaxed_in": "r²SCAN", "starting_structure": "a calculated one from the Alexandria database"}, "values": {"unscreened_plasma_energy_of_free_electrons_eV": 8.46, "least_unscreened_plasma_energy_over_polarisations_eV": 8.38, "polarisation_of_plasmon_and_onset": "none, as they are those of the mean ε", "lowest_plasmon_eV": 7.66, "interband_onset_eV": null, "reflectance_percent": {"450 nm": 51, "550 nm": 84, "633 nm": 95, "650 nm": 95}, "permittivity_at_633_nm": {"ε1": -15, "ε2": 1.7}, "dip_in_reflectance": {"wavelength_nm": 480, "reflectance_percent": 48}, "interband_ε2": {"0.5 eV": 18, "0.75 eV": 5.2, "1 eV": 2.5, "1.25 eV": 1.4, "1.5 eV": 0.96, "2 eV": 0.72, "3 eV": 7.6, "5 eV": 3.5}, "plasmonic_quality_−ε1/ε2_at_633_nm": 8.9, "colour_CIELAB": {"L*": 92, "a*": 7, "b*": 25, "C*": 26}, "sunlight_absorbed_by_an_opaque_piece_percent": 14, "daylight_through_a_10_nm_film_percent": 61, "width_of_hyperbolic_range_eV": 0.0, "absorption_of_a_small_sphere_in_water_um2_per_um3": {"400 to 700 nm": 28, "700 to 1350 nm": 0.51}, "mean_interband_ε2_from_800_to_2500_nm": 4.0}, "ground_state": {"method": "r²SCAN", "program": "dft", "energy_above_hull_meV_per_atom": 41, "magnetic_order": "none"}, "notes_on_the_results": {"notes": ["The free electrons' plasma energy is 8.46 eV (8.4 along a, 8.4 along b and 8.6 along c). With the transitions between bands, the lowest plasmon lies at 7.66 eV, where the mean ε₁ rises through zero and ε₂, with the free electrons' part, is 1.8. By axis, the lowest plasmons are: 7.66 eV along a, 7.79 eV along b and 7.59 eV along c.", "Up to 8 eV, the mean ε₂ of the transitions between bands has a local peak of 9.1 at 2.8 eV. It is already over 1 at 0.3 eV, the lowest energy that is looked at, so no onset is given. But it falls under 1 higher up. Counting only energies below 5 eV, it stays there longest from 1.47 eV, and that stretch ends at 2.18 eV. A clear window, in which it stays under 1 just above the plasmon, is looked for only where the plasmon lies under 5 eV.", "Between 0.5 and 5 eV, a small sphere of it in water absorbs with its most prominent peak at 2.37 eV, where its cross-section for each volume is 67 μm² per μm³ and ε is −4.8 + 3.3i for the polarisation that absorbs most. By 5 eV that cross-section has risen further, to 115. The sphere's plasmon needs ε₁ near −3.5 and a small ε₂.", "From 7.60 eV to 7.78 eV, ε₁ is negative for one polarisation and positive for another. But to count as hyperbolic it has to be larger in size than ε₂ in both, and no such range is 0.05 eV wide. Within that stretch it comes nearest at 7.66 eV, where ε is 0.00 + 1.8i along a, −0.04 + 1.8i along b and 0.04 + 1.8i along c."]}, "run_times": {"this_property": ["r²SCAN single point with independent-particle optics (16 atoms, 216 k-points, 216 bands, k·p interpolation between the k-points): 10 min on 4 vCPUs (Intel Xeon)."]}}